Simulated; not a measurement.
{"formula": "Ir2InB2", "space_group": "Fddd", "property": "optical response and colour of a metal", "method": {"name": "r²SCAN", "program": "dft", "known_error": "In our tests on 21 metals, its reflectance near 633 nm missed the measured one by 4 percentage points in the median, but by 19 to 28 in copper, TiN and AuAl₂, and in an earlier test by 38 in VN."}, "notes": ["The spectrum is that of independent particles, without local fields or spin–orbit coupling. The free electrons' damping isn't calculated, but taken as 0.1 eV. The transitions between bands are smeared by 0.1 eV, and their lifetimes, which would smooth peaks and dips, are left out.", "A reflectance is a flat surface's at normal incidence, and the colour is that of its mirror reflection in daylight. They and ε are means over polarisations. The film is free-standing and has that mean ε, and the sunlight is AM1.5G. The sphere is far smaller than the wavelength, and a value for a range is a mean over photon energy. The dip is the lowest clear local minimum from 390 to 750 nm, and its place is only rough.", "The lowest plasmon is taken as the first energy at which ε₁ rises through zero with an ε₂ under 2, or under 5 if that zero is sharp. The strongest peak of energy loss can lie far higher. Over 8 eV ε₁ often grazes zero, so the plasmon can be many eV wide, and another zero could have counted. Its energy hasn't been tested against measurement."], "caution": "The crystal's structure or ground state is in some doubt; see the notes after the results.", "values": {"unscreened_plasma_energy_of_free_electrons_eV": 3.58, "least_unscreened_plasma_energy_over_polarisations_eV": 3.17, "polarisation_of_plasmon_and_onset": "along b", "lowest_plasmon_eV": 19.41, "interband_onset_eV": null, "reflectance_percent": {"450 nm": 41, "550 nm": 39, "633 nm": 40, "650 nm": 40}, "permittivity_at_633_nm": {"ε1": 11, "ε2": 13}, "dip_in_reflectance": {"wavelength_nm": 510, "reflectance_percent": 38}, "interband_ε2": {"0.5 eV": 11, "0.75 eV": 17, "1 eV": 16, "1.25 eV": 12, "1.5 eV": 9.3, "2 eV": 13, "3 eV": 14, "5 eV": 11}, "colour_CIELAB": {"L*": 69, "a*": 3, "b*": -2, "C*": 3}, "sunlight_absorbed_by_an_opaque_piece_percent": 57, "daylight_through_a_10_nm_film_percent": 34, "width_of_hyperbolic_range_eV": 0.0, "absorption_of_a_small_sphere_in_water_um2_per_um3": {"400 to 700 nm": 9.2, "700 to 1350 nm": 6.5}, "mean_interband_ε2_from_800_to_2500_nm": 14}, "structure": {"origin_choice": 2, "cell": {"a": 4.983, "b": 9.49, "c": 11.716}, "sites": [["Ir", "16g", 0.125, 0.125, 0.5035], ["In", "8a", 0.125, 0.125, 0.125], ["B", "16f", 0.125, 0.4498, 0.125]], "relaxed_in": "r²SCAN", "starting_structure": "a calculated one from the Alexandria database"}, "ground_state": {"method": "r²SCAN", "program": "dft", "energy_above_hull_meV_per_atom": 27, "magnetic_order": "none"}, "notes_on_the_results": {"notes": ["The free electrons' plasma energy is 3.58 eV (3.4 along a, 4.1 along b and 3.2 along c). The plasmon is given for light polarised along b, where the crystal conducts best. That polarisation's ε₁ first rises through zero at 1.49 eV, but with an ε₂ of 10 that is too damped to count as a plasmon. The lowest zero that is sharp, or has little loss, is the plasmon at 19.41 eV.", "Up to 8 eV, the mean ε₂ of the transitions between bands has local peaks of 17 at 0.8 eV, 13 at 2.0 eV and 15 at 3.2 eV. For light polarised along b, the ε₂ of the transitions between bands is already over 1 at 0.3 eV, the lowest energy that is looked at, so no onset is given. A clear window, in which it stays under 1 just above the plasmon, is looked for only where the plasmon lies under 5 eV.", "At 633 nm, by axis, ε is 12 + 17i along a, 6.6 + 6.3i along b and 14 + 16i along c. Depending on the polarisation, it reflects 46% along a, 29% along b and 45% along c, a contrast of 17 points.", "The absorption of a small sphere of it in water has no strong, clear peak between 0.5 and 5 eV, but rises to 38 μm² per μm³ by 5 eV. The sphere's plasmon needs ε₁ near −3.5 and a small ε₂.", "From 5.30 eV to 7.13 eV, ε₁ is negative for one polarisation and positive for another, and that is the widest of several such stretches. But to count as hyperbolic it has to be larger in size than ε₂ in both, and no such range is 0.05 eV wide. Within that stretch it comes nearest at 6.68 eV, where ε is 1.4 + 8.4i along a, 0.19 + 10i along b and −2.6 + 9.6i along c.", "The remaining notes are on the crystal's structure and ground state.", "Another structure of this formula, one from OQMD in space group I4/mmm, lies 14 meV per atom below the crystal."]}, "run_times": {"this_property": ["r²SCAN single point with independent-particle optics (10 atoms, 480 k-points, 240-point k-mesh for the optics, 118 bands, k·p interpolation between the k-points): 72 s on 4 vCPUs (AMD EPYC)."]}}